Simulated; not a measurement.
{"formula": "Ba7SrAu3", "space_group": "P3m1", "property": "electric field gradients and quadrupole couplings", "method": {"name": "r²SCAN+rVV10", "program": "dft", "known_error": "In our tests on 74 crystals, none a known magnet or with a U, 83 quadrupole couplings lay typically 10% from the measured ones, but small ones can be far off, and in four salts with nearly degenerate d orbitals Fe's Mössbauer splittings were mostly 1.6 to 3 times too large."}, "notes": ["Spin–orbit coupling is left out, which can move the gradients at and beside Au. In our tests it moved some heavy elements' by next to nothing, and Bi's in Bi₂Se₃ by over half.", "The gradients are those of the magnetic state, whose order, uneven filling of the orbitals or slight distortion can give a site a gradient or an asymmetry that the structure's symmetry forbids."], "caution": "Some of these results are doubtful; see the notes after them.", "values": {"sites": null}, "structure": {"cell": {"a": 9.273, "c": 7.49}, "sites": [["Ba", "1a", 0, 0, 0], ["Ba", "3d", 0.4963, 0.5037, 0.0143], ["Ba", "3d", 0.8349, 0.1651, 0.5244], ["Sr", "1b", "1/3", "2/3", 0.5339], ["Au", "3d", 0.1696, 0.8304, 0.7629]], "relaxed_in": "r²SCAN+rVV10", "starting_structure": "a calculated one from the Alexandria database"}, "ground_state": {"method": "r²SCAN+rVV10", "program": "dft", "energy_above_hull_meV_per_atom": 20, "magnetic_order": "ferromagnetic", "kind_of_order_is_decided_in_this_method": false}, "notes_on_the_results": {"notes": ["The gradients are for atoms at rest. Vzz is the tensor's principal value of largest size, in 10²¹ V/m², and η its asymmetry. C_Q is the size of eQVzz/h, for ¹⁹⁷Au, which has spin 3/2 and Q = +547 mb (Stone, IAEA, INDC(NDS)-0833, 2021). A site's number counts its element's sites in the structure's order. None is given as a value, since a gradient at Au didn't settle.", "The gradient at Au didn't settle, since its Vzz of about −5.05 changes by 2.02 on a coarser mesh of k-points.", "Vzz at other sites: Ba1 under 0.005 in size, Ba2 +2.82, Ba3 +3.22, Sr +0.18. Vzz at Ba and Sr is unsure, since it changes much with the k-points.", "At another element's site that isn't called unsure, a coarser mesh of k-points may change the gradient by up to a quarter, or by 0.04 × 10²¹ V/m² where it is small.", "The remaining notes are on the crystal's structure and ground state.", "The magnetic order is undecided, since a rougher run with opposed spins, which are slight within the atomic spheres, ended near or below parallel spins and wasn't followed up. DFT often gives a metal weak moments that the real one lacks, so this one's may not be real."]}, "run_times": {"this_property": ["r²SCAN+rVV10 single point with electric field gradients, with its SCF unconverged (11 atoms, 432 k-points, spin-polarised, 800 eV cutoff): 19 min on 16 vCPUs (AMD EPYC).", "r²SCAN+rVV10 single point with electric field gradients, 2 runs (11 atoms, spin-polarised, 800 eV cutoff): 10 min (432 k-points) and 29 min (189 k-points) on 16 vCPUs (AMD EPYC).", "Together these used 16 vCPU-hours."]}}